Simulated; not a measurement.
{"formula": "AuP2O6", "space_group": "C2/c", "property": "orbital make-up of the electronic states", "method": {"name": "r²SCAN, with Löwdin's projections of the states", "program": "our DFT code", "known_error": "In our tests on 61 crystals, our DFT code and VASP agreed within 0.05 eV on a centre and 1 point on a share nine times in ten, but another choice of orbitals often changes a share by 10 to 60% of itself, and typically moves a centre by 0.1 eV, or by 0.3 for an early metal's d and 0.7 for a metal's p."}, "notes": ["Our DFT code projects the states on free atoms' orbitals, made orthogonal by Löwdin's method, and our own script averages over energy, so counts and shares are approximate.", "A shell's centre is the mean energy of the middle 80% of its filled states, over all its element's atoms, and its marks are the means around their 10% and 90% points. Its count includes its share of the bonds, so a formally empty shell has one too.", "Energies are from the valence-band top, and states are counted down to −12 eV. A shell may have gaps between its marks, so its centre is a mean and needn't be a level. Weight in a distant band can pull a mark far out, and the centre too.", "The shares of the highest filled and the lowest empty state are means over any states that are degenerate with them. Those within 0.3 eV can differ, since a flatter band nearby can outweigh that state.", "The rest of the states lies in shells that aren't named, such as most elements' outer s, or in no orbital, as between the atoms. Most metals' empty p shells aren't projected on, so their neighbours' counts and shares take in part of that weight.", "These states are calculated without spin–orbit coupling, which would split Au 5d.", "The remaining notes are on the crystal's structure and ground state.", "r²SCAN can choose the wrong magnetic order, or give one to a crystal that really has none."], "caution": "Some of these results are doubtful; see the notes after them.", "structure": {"cell": {"a": 9.276, "b": 12.212, "c": 4.6, "beta": 96.28}, "sites": [["Au", "4e", 0, 0.2195, 0.25], ["P", "8f", 0.2243, 0.4258, 0.451], ["O", "8f", 0.1163, 0.0946, 0.4956], ["O", "8f", 0.1213, 0.3373, 0.515], ["O", "8f", 0.1838, 0.4658, 0.1233]], "relaxed_in": "r²SCAN", "starting_structure": "a calculated one from the Alexandria database"}, "values": {"filled_shells": {"Au 5d": {"electrons_per_atom": 9.2, "centre_eV": -3.04, "lower_mark_eV": -6.1, "upper_mark_eV": -1.4}, "P 3p": {"electrons_per_atom": 1.0, "centre_eV": -7.01, "lower_mark_eV": -10.6, "upper_mark_eV": -3.2}, "O 2p": {"electrons_per_atom": 4.8, "centre_eV": -4.67, "lower_mark_eV": -8.4, "upper_mark_eV": -2.0}}, "shares_within_0.3_eV_of_the_valence_band_top_percent": {"Au 5d": 47, "O 2p": 42, "P 3p": 3, "the rest": 8}, "shares_within_0.3_eV_of_the_conduction_band_bottom_percent": {"Au 5d": 57, "O 2p": 30, "P 3p": 3, "the rest": 10}, "shares_of_the_highest_filled_state_percent": {"Au 5d": 45, "O 2p": 45, "P 3p": 2, "the rest": 8}, "shares_of_the_lowest_empty_state_percent": {"Au 5d": 58, "O 2p": 29, "P 3p": 3, "the rest": 10}}, "ground_state": {"method": "r²SCAN", "program": "our DFT code", "energy_above_hull_meV_per_atom": 40, "magnetic_order": "antiferromagnetic"}, "notes_on_the_results": {"notes": ["What a shell has below the lowest energy that is counted, as in the 2s bands of N, O and F, is left out, so its count can be short. That limit may run through a band here, so the marks and centres of P 3p may depend on it.", "The remaining notes are on the crystal's structure and ground state.", "Without a U, the gap in r²SCAN of a compound with moments on an open d shell can be several times too narrow."]}, "run_times": {"this_property": ["Our DFT code, r²SCAN single point with density of states (18 atoms, 96 k-points, 768-point k-mesh for the density of states, spin-polarised): 2.4 min on 16 vCPUs (AMD EPYC)."]}}